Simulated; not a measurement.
{"formula": "Ca3PtSn3Bi2", "space_group": "P-62m", "property": "electric field gradients and quadrupole couplings", "method": {"name": "r²SCAN+rVV10", "program": "dft", "known_error": "These runs use's own PAW data, which differ from the ground state's."}, "notes": ["Spin–orbit coupling is left out, which can move the gradients at and beside Pt, Sn and Bi. In our tests it moved some heavy elements' by next to nothing, and Bi's in Bi₂Se₃ by over half.", "We haven't compared a gradient at Pt with measurement, so the known error doesn't cover it."], "caution": "Some of these results are doubtful; see the notes after them.", "values": {"sites": {"Ca": {"Vzz_1e21_V_per_m2": 0.56, "asymmetry": 0.9, "isotope": "43Ca", "quadrupole_coupling_size_MHz": 0.551, "highest_NQR_line_MHz": 0.108}, "Pt": {"Vzz_1e21_V_per_m2": -2.93, "asymmetry": 0.0}, "Sn": {"Vzz_1e21_V_per_m2": -12.7, "asymmetry": 0.3}, "Bi": {"Vzz_1e21_V_per_m2": -70.3, "asymmetry": 0.0, "Vzz_axis": "along c", "isotope": "209Bi", "quadrupole_coupling_size_MHz": 718, "highest_NQR_line_MHz": 120}}}, "structure": {"cell": {"a": 8.09, "c": 4.359}, "sites": [["Ca", "3f", 0.3825, 0, 0], ["Pt", "1a", 0, 0, 0], ["Sn", "3g", 0.7754, 0, 0.5], ["Bi", "2d", "1/3", "2/3", 0.5]], "relaxed_in": "r²SCAN+rVV10", "starting_structure": "a calculated one from the Alexandria database"}, "ground_state": {"method": "r²SCAN+rVV10", "program": "dft", "energy_above_hull_meV_per_atom": 71, "magnetic_order": "none"}, "notes_on_the_results": {"notes": ["The gradients are for atoms at rest. Vzz is the tensor's principal value of largest size. A coupling is the size of eQVzz/h, for the isotope's tabulated quadrupole moment Q (Stone, IAEA, INDC(NDS)-0833, 2021, and for Bi arXiv:2503.19488).", "By Löwdin's projections in the DFT code, Bi's p orbital along the axis of Vzz holds 1.47 electrons, and the two across it 1.12 each on average. These counts move charge from anions to cations, so they compare only between sites with like neighbours, and to about 0.03 electron. In our tests such counts followed large changes of a gradient, but not always those of about 10%.", "The gradient at Pt is what is left of large parts that cancel.", "At Ca, Pt and Sn, a coarser mesh of k-points may change the gradient by up to a quarter, or by 0.04 × 10²¹ V/m² where it is small.", "Where the asymmetry is near 1, Vzz's sign and axis say little."]}, "run_times": {"this_property": ["r²SCAN+rVV10 single point with electric field gradients (9 atoms, 1,900 k-points): 76 s on 4 vCPUs (Intel Xeon).", "r²SCAN+rVV10 single point with electric field gradients on a coarser k-mesh as a check (9 atoms, 960 k-points): 37 s on 4 vCPUs (Intel Xeon).", "r²SCAN+rVV10 single point (9 atoms, 432 k-points): 49 s on 4 vCPUs (AMD EPYC).", "Together these used 11 vCPU-minutes."]}}